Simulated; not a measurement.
{"formula": "Na3Fe2Cl8", "space_group": "C2/m", "property": "band gap", "method": {"name": "HSE06, without phonons or spin–orbit coupling", "program": "The DFT code, with its own PAW data", "known_error": "In our tests on 44 magnetic insulators of 3d metals, HSE06 missed the measured gap, mostly an edge of absorption, by 0.7 eV on average, and was usually too wide."}, "notes": ["HSE06 can hold up moments and open a false gap in a compound that is really a metal, as many with one d electron or a mixed valence are.", "The remaining notes are on the crystal's structure and ground state.", "r²SCAN+U+rVV10 can choose the wrong magnetic order, or give one to a crystal that really has none."], "caution": "The crystal's structure or ground state is in some doubt; see the notes after the results.", "structure": {"cell": {"a": 12.895, "b": 7.86, "c": 6.77, "beta": 111.23}, "sites": [["Na", "2a", 0, 0, 0], ["Na", "4h", 0, 0.2671, 0.5], ["Fe", "4i", 0.3151, 0, 0.8701], ["Cl", "4i", 0.1234, 0, 0.7397], ["Cl", "4i", 0.3632, 0, 0.2256], ["Cl", "8j", 0.1272, 0.2635, 0.2482]], "relaxed_in": "r²SCAN+U+rVV10 (U = 2.5 eV on Fe)", "starting_structure": "a calculated one from the Alexandria database"}, "values": {"band_gap_eV": 0.5, "gap_type": null, "least_direct_gap_eV": null, "sizes_of_the_largest_moments_within_atomic_spheres_μB": {"Fe": 4.09, "Cl": 0.16}}, "ground_state": {"method": "r²SCAN+U+rVV10", "program": "dft", "energy_above_hull_meV_per_atom": 54, "band_gap_eV": 0.0, "magnetic_order": "ferromagnetic", "kind_of_order_is_decided_in_this_method": false}, "notes_on_the_results": {"notes": ["By itself the majority spin has a gap of 5.34 eV, and the minority spin one of 0.50.", "The band edges were sought over the whole zone, but the least direct gap wasn't.", "HSE06's state is the lowest that the DFT code found in a search among other orbitals, spin states and valences, in the ground state's cell and magnetic order.", "It lies 4.4 meV per atom below the state that HSE06 reaches without a search, which has no gap.", "Atoms of Fe whose moments are alike in size in r²SCAN+U+rVV10, at about 3.74 μB, have from 3.56 to 4.09 μB in it.", "Its electrons have less symmetry than the structure, which wasn't relaxed in that state.", "A distortion would probably widen the gap.", "The search can miss a lower state, and doesn't try orders of the charges or orbitals that need a larger cell.", "The gap is from a k-mesh of 60 points, and changes by under 1% on one of 168.", "The structure was relaxed as a metal's, since r²SCAN+U+rVV10 leaves it no gap.", "The remaining notes are on the crystal's structure and ground state.", "The magnetic order is undecided, since the lowest states are too close to rank with confidence.", "The crystal comes out as a metal with its U, which suits insulators: a U favours moments, and an order of charges or orbitals that would open a gap can be missed."]}, "run_times": {"this_property": ["HSE06 single point (13 atoms, 60 k-points, spin-polarised): 84 s on 16 vCPUs (Intel Xeon).", "HSE06 search for a lower state of the electrons (13 atoms, 60 k-points, spin-polarised): 14 min on 16 vCPUs (Intel Xeon).", "HSE06 single point with a search for the band edges (13 atoms, 60 k-points, spin-polarised): 73 s on 16 vCPUs (Intel Xeon).", "HSE06 single point with a search for the band edges, on a denser k-mesh (13 atoms, 168 k-points, spin-polarised): 3.2 min on 16 vCPUs (Intel Xeon).", "Together these used 5.2 vCPU-hours."]}}